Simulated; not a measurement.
{"formula": "CaZn", "space_group": "Pnma", "property": "optical response and colour of a metal", "method": {"name": "r²SCAN", "program": "dft", "known_error": "In our tests on 21 metals, its reflectance near 633 nm missed the measured one by 4 percentage points in the median, but by 19 to 28 in copper, TiN and AuAl₂, and in an earlier test by 38 in VN."}, "notes": ["The spectrum is that of independent particles, without local fields or spin–orbit coupling. The free electrons' damping isn't calculated, but taken as 0.1 eV. The transitions between bands are smeared by 0.1 eV, and their lifetimes, which would smooth peaks and dips, are left out.", "A reflectance is a flat surface's at normal incidence, and the colour is that of its mirror reflection in daylight. They and ε are means over polarisations. The film is free-standing and has that mean ε, and the sunlight is AM1.5G. The sphere is far smaller than the wavelength, and a value for a range is a mean over photon energy.", "The lowest plasmon is taken as the first energy at which ε₁ rises through zero with an ε₂ under 2, or under 5 if that zero is sharp. The strongest peak of energy loss can lie far higher. Over 8 eV ε₁ often grazes zero, so the plasmon can be many eV wide, and another zero could have counted. Its energy hasn't been tested against measurement."], "caution": "The crystal's structure or ground state is in some doubt; see the notes after the results.", "structure": {"cell": {"a": 7.982, "b": 4.447, "c": 5.92}, "sites": [["Ca", "4c", 0.1785, 0.25, 0.118], ["Zn", "4c", 0.0282, 0.25, 0.6026]], "relaxed_in": "r²SCAN", "starting_structure": "a calculated one from the Open Quantum Materials Database"}, "values": {"unscreened_plasma_energy_of_free_electrons_eV": 4.55, "least_unscreened_plasma_energy_over_polarisations_eV": 3.4, "polarisation_of_plasmon_and_onset": "along b", "lowest_plasmon_eV": 10.5, "interband_onset_eV": null, "reflectance_percent": {"450 nm": 67, "550 nm": 73, "633 nm": 74, "650 nm": 75}, "permittivity_at_633_nm": {"ε1": -11, "ε2": 7.9}, "interband_ε2": {"0.5 eV": 74, "0.75 eV": 42, "1 eV": 29, "1.25 eV": 19, "1.5 eV": 13, "2 eV": 7.4, "3 eV": 3.1, "5 eV": 3.3}, "plasmonic_quality_−ε1/ε2_at_633_nm": 1.4, "colour_CIELAB": {"L*": 88, "a*": -2, "b*": 6, "C*": 6}, "sunlight_absorbed_by_an_opaque_piece_percent": 26, "daylight_through_a_10_nm_film_percent": 47, "width_of_hyperbolic_range_eV": 0.0, "absorption_of_a_small_sphere_in_water_um2_per_um3": {"400 to 700 nm": 49, "700 to 1350 nm": 4.0}, "mean_interband_ε2_from_800_to_2500_nm": 31}, "ground_state": {"method": "r²SCAN", "program": "dft", "energy_above_hull_meV_per_atom": 0, "magnetic_order": "none"}, "notes_on_the_results": {"notes": ["The free electrons' plasma energy is 4.55 eV (4.2 along a, 5.7 along b and 3.4 along c). The plasmon is given for light polarised along b, where the crystal conducts best. That polarisation's ε₁ first rises through zero at 3.88 eV, but with an ε₂ of 2.8 that is too damped to count as a plasmon. With such a loss a zero counts only if its width is under a fifth of its energy, and this one's width is 1.34 eV. The lowest zero that is sharp, or has little loss, is the plasmon at 10.50 eV.", "Up to 8 eV, the mean ε₂ of the transitions between bands has a local peak of 4.3 at 5.5 eV. For light polarised along b, the ε₂ of the transitions between bands is already over 1 at 0.3 eV, the lowest energy that is looked at, so no onset is given. A clear window, in which it stays under 1 just above the plasmon, is looked for only where the plasmon lies under 5 eV.", "At 633 nm, by axis, ε is −9.0 + 8.0i along a, −12 + 4.1i along b and −11 + 12i along c. Depending on the polarisation, it reflects 68% along a, 85% along b and 69% along c, a contrast of 17 points.", "Between 0.5 and 5 eV, a small sphere of it in water absorbs with its most prominent peak at 2.88 eV, where its cross-section for each volume is 109 μm² per μm³ and ε is −3.4 + 2.4i for the polarisation that absorbs most. The sphere's plasmon needs ε₁ near −3.5 and a small ε₂.", "From 3.89 eV to 5.53 eV, ε₁ is negative for one polarisation and positive for another. But to count as hyperbolic it has to be larger in size than ε₂ in both, and no such range is 0.05 eV wide. Within that stretch it comes nearest at 4.48 eV, where ε is 1.0 + 2.9i along a, −0.34 + 4.8i along b and −0.88 + 2.4i along c.", "The remaining notes are on the crystal's structure and ground state.", "The crystal's relaxation moved far from the starting structure."]}, "run_times": {"this_property": ["r²SCAN single point with independent-particle optics (8 atoms, 280 k-points, 140-point k-mesh for the optics, 125 bands, k·p interpolation between the k-points): 1.8 min on 4 vCPUs (Intel Xeon)."]}}